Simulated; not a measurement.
{"formula": "La4Ga3Ge", "space_group": "Pmm2", "property": "Bader charges", "method": {"name": "r²SCAN, with Bader's analysis of the density", "program": "our DFT code", "known_error": "In our tests on over 100 crystals, our DFT code's and VASP's mean charges of an element differed by 0.01 e in the median, and by about 0.3 e at most, in perchlorates, where our DFT code's match a calculation with all the electrons."}, "notes": ["Sites are numbered by element in the order of the structure's list, and are given only where an element's atoms differ by 0.05 e or more.", "A Bader charge is not an oxidation state: in a salt it's usually smaller, and in an alloy it also counts how the atoms share the space.", "Our own script averages the atoms' charges, and gives any maximum of the density on a bond between two like atoms of a non-metal or metalloid to those atoms.", "Electrons between the atoms, as in an electride, count as an atom's unless the density has a maximum there.", "The remaining notes are on the crystal's structure and ground state.", "r²SCAN can give a metal moments that are too large, or that the real one lacks, and can choose the wrong order."], "caution": "The crystal's structure or ground state is in some doubt; see the notes after the results.", "values": {"mean_charges_e": {"La": 1.25, "Ga": -1.18, "Ge": -1.47}, "charges_of_unlike_sites_e": {"Ga1": -1.25, "Ga2": -1.03, "Ga3": -1.26}, "mean_basin_volumes_Å3": {"La": 26.8, "Ga": 28.5, "Ge": 30.3}}, "structure": {"cell": {"a": 4.216, "b": 4.581, "c": 11.538}, "sites": [["La", "1a", 0, 0, 0], ["La", "1b", 0, 0.5, 0.5025], ["La", "1c", 0.5, 0, 0.2806], ["La", "1d", 0.5, 0.5, 0.7839], ["Ga", "1a", 0, 0, 0.7088], ["Ga", "1b", 0, 0.5, 0.2101], ["Ga", "1c", 0.5, 0, 0.5736], ["Ge", "1d", 0.5, 0.5, 0.0719]], "relaxed_in": "r²SCAN", "starting_structure": "a calculated one from the Alexandria database"}, "ground_state": {"method": "r²SCAN", "program": "our DFT code", "energy_above_hull_meV_per_atom": 15, "magnetic_order": "ferromagnetic", "kind_of_order_is_decided_in_this_method": false}, "notes_on_the_results": {"notes": ["The remaining notes are on the crystal's structure and ground state.", "The magnetic order is undecided, since the lowest states are too close to rank with confidence."]}, "run_times": {"this_property": ["Our DFT code, r²SCAN single point with Bader charges (8 atoms, 432 k-points, spin-polarised): 69 s on 16 vCPUs (AMD EPYC)."]}}